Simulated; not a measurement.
{"material": "amorphous Si₄O₅N₂", "defect": "interstitial Co", "method": "These results are calculated by density functional theory, in the hybrid HSE06 unless a key names another functional. The film is modelled by 6 periodic cells, with no surface, which were chosen from 32 for a low energy, a wide gap and few dangling bonds. First learned NEP potentials quenched them from the melt at about 4 K/ps and a chosen density, with springs against gas molecules, and the learned PET-MAD-S 1.6 annealed those. r²SCAN then aged each by keeping whichever of over 100 local disturbances lowered it, and r²SCAN+rVV10 relaxed it to zero stress. Plain r²SCAN then relaxed its atoms once more. Each site is a random hollow of a cell. The film only relaxes about the defect, and isn't melted or annealed with it, so an impurity that was there during growth may be bonded otherwise. The search can move the defect by a bond or more, and to another place at each charge. Our plane-wave PAW DFT code relaxed each charge at fixed volume and spin, first in r²SCAN (500 eV) from distorted starts and from the neighbouring charges' structures, and then in HSE06 (450 eV) from the best of those, at the k-point (¼, ¼, ¼), with Γ too for the band edges. Spin–orbit coupling and zero-point motion are left out. Charged cells have Kumagai and Oba's correction, and vertical levels that of Gake et al., both in our own code, with the film's dielectric constants from perturbation theory in r²SCAN, at Γ in one to three of its cells.", "known_error": "In our tests, mostly on vacancies, H and main-group guests in oxides and nitrides, a site's thermodynamic level in HSE06 moved by 0.05 eV in VASP at the same structures (root mean square), by 0.2 in a cell four times as large, and by 0.2 with 60% more starts, which moved a mean of six sites by 0.1. Most hardly moved, and a few by 1 eV or more. Those starts moved HSE06's vertical levels by 0.4 eV, and formation energies in both HSE06 and r²SCAN by 0.2, apart from two sites in Si₃N₄. Where we compared them, HSE06's gaps of such cells lay from about 1.5 eV under measured ones (SiO₂ and AlN) to about 1 over (Nb₂O₅), so whether a level near an edge is in a real film's gap isn't settled.", "check_against_measurements": "We found no measured level of an identified defect in an amorphous nitride. In HSE06, eleven vertical levels in amorphous oxides were 0.9 eV from measured absorption, photoemission and detrapping energies (root mean square), which misses our bar of 0.6, though an absorption also has the attraction that these leave out. The error in a change was 1.2 eV, against 2.1 for predicting none. HSE06's thermodynamic levels in two silicate glasses failed against redox potentials in melts: under 80% of pairs were in order, and changes were worse than predicting none. A melt compensates each charge and these cells don't, and the errors follow the defect's charge, by about 1 eV for each unit.", "warnings": ["Some of these results are doubtful; see the notes after them."], "definitions": "A level is the Fermi level at which two relaxed charges are equal in energy, whatever barrier lies between them. A vertical level keeps the atoms of its first charge, and has no attraction between electron and hole. Each method's edges are its own highest filled and lowest empty levels of the same cell with nothing added. They can be tail states, and they and the film's own traps can lie on the miscoordinated atoms that a fast quench leaves. U is the level at which a charge gains an electron less that at which it loses one. It is given only at sites where every carrier is on or beside the defect, and the spin on the Co changes in both steps with no bond between anions made or broken, so its mean needn't be the difference of the mean levels. A carrier counts as spread if under about half of it lies in a sphere of 15 atoms' volume. So small a cell can't hold a shallow, hydrogen-like state. A state with no unpaired electron is spin-restricted. Each method has its own state of each charge, which is the lowest that it found, except that one with a spread carrier has to be 0.7 eV lower to count, and one with a carrier trapped elsewhere 0.5 eV. Charges that weren't tried can be lower, as the film itself can trap further carriers. A bond is any contact within 0.45 Å of the covalent radii's sum that no third atom bridges at over 80°. Formation energies have the Fermi level at the method's own valence edge, and exchange atoms with fcc Co. They leave out what the glass itself gained, where undoing the defect shows a gain. If the Co held all the change, its formal valence would be the charge. An atom's spin or share is that in its Voronoi cell.", "charges_tried": ["+2", "+1", "0"], "charges_left_out_as_too_large_for_the_cell": ["+4", "+3"], "site": "3 of 6", "place_angstrom": [0.66, 8.15, 1.51], "the_host_cells_atoms_by_number_of_bonds_in_r2scan": {"N": {"2": 1, "3": 19}, "O": {"2": 49, "3": 1}, "Si": {"4": 40}}, "structure_before_relaxing_made_from_the_r2scan_host": {"lattice_angstrom": [[11.6, 0.267, -0.137], [0.267, 11.379, 0.111], [-0.137, 0.111, 11.269]], "positions_angstrom": {"N1": [10.66, 8.31, 9.76], "N2": [6.32, 10.65, 8.86], "N3": [9.03, 11.58, 1.66], "N4": [0.38, 2.73, 5.43], "N5": [5.75, 4.04, 0.46], "N6": [9.39, 2.13, 3.01], "N7": [0.46, 5.58, 5.05], "N8": [8.71, 9.1, 3.46], "N9": [8.63, 5.84, 7.69], "N10": [0.14, 0.65, 1.58], "N11": [6.67, 2.21, 2.33], "N12": [10.75, 4.31, 6.97], "N13": [6.75, 9.85, 6.01], "N14": [4.08, 11.04, 10.7], "N15": [3.14, 1.03, 8.37], "N16": [11.04, 7.17, 7.24], "N17": [11.23, 8.55, 4.75], "N18": [7.51, 11.49, 4.0], "N19": [1.23, 5.93, 2.29], "N20": [3.11, 2.29, 5.88], "O21": [8.53, 3.52, 9.01], "O22": [10.58, 6.41, 0.52], "O23": [11.06, 1.41, 7.45], "O24": [10.73, 4.4, 2.2], "O25": [3.9, 9.74, 8.29], "O26": [10.17, 6.84, 2.97], "O27": [8.75, 8.47, 7.62], "O28": [2.94, 11.08, 1.73], "O29": [3.9, 3.63, 8.17], "O30": [2.16, 3.85, 3.79], "O31": [10.66, 10.77, 3.22], "O32": [3.96, 5.94, 7.03], "O33": [4.07, 2.56, 1.99], "O34": [8.33, 3.08, 0.31], "O35": [1.47, 10.13, 3.6], "O36": [3.3, 7.2, 0.8], "O37": [1.34, 1.04, 10.48], "O38": [1.55, 10.59, 7.69], "O39": [4.62, 1.1, 4.02], "O40": [4.81, 9.13, 1.45], "O41": [5.85, 6.69, 0.59], "O42": [3.05, 4.59, 0.67], "O43": [1.83, 1.27, 3.64], "O44": [1.87, 7.54, 6.35], "O45": [5.56, 0.97, 6.52], "O46": [10.76, 10.06, 7.71], "O47": [6.25, 8.66, 4.02], "O48": [3.63, 11.07, 6.06], "O49": [3.56, 2.44, 10.71], "O50": [9.65, 4.41, 4.5], "O51": [1.16, 6.38, 10.83], "O52": [8.02, 4.45, 2.36], "O53": [11.61, 11.2, 5.51], "O54": [8.81, 10.16, 10.03], "O55": [7.75, 1.23, 9.98], "O56": [11.31, 10.87, 10.62], "O57": [6.25, 4.62, 7.84], "O58": [5.22, 0.18, 1.65], "O59": [1.4, 2.96, 7.97], "O60": [4.95, 8.57, 10.26], "O61": [7.26, 5.57, 10.06], "O62": [10.77, 5.58, 9.39], "O63": [6.6, 7.23, 6.44], "O64": [3.04, 6.22, 4.48], "O65": [4.67, 5.67, 9.63], "O66": [4.3, 8.2, 5.75], "O67": [10.1, 9.19, 1.02], "O68": [8.22, 11.56, 7.68], "O69": [10.29, 2.01, 10.48], "O70": [8.93, 7.15, 5.3], "Si71": [2.94, 1.07, 10.08], "Si72": [4.12, 3.39, 0.61], "Si73": [5.16, 1.51, 2.57], "Si74": [10.22, 0.91, 2.2], "Si75": [3.32, 6.95, 5.93], "Si76": [3.11, 10.95, 7.59], "Si77": [11.1, 5.98, 1.97], "Si78": [7.33, 9.91, 4.32], "Si79": [1.48, 0.11, 2.59], "Si80": [4.7, 5.01, 8.13], "Si81": [7.89, 1.13, 2.8], "Si82": [7.65, 4.85, 8.64], "Si83": [8.73, 2.47, 10.25], "Si84": [4.25, 1.02, 5.56], "Si85": [11.66, 11.25, 7.12], "Si86": [5.82, 5.58, 10.8], "Si87": [10.34, 5.67, 7.84], "Si88": [4.74, 7.85, 0.46], "Si89": [5.88, 8.44, 5.6], "Si90": [10.32, 8.54, 8.07], "Si91": [9.41, 10.02, 2.23], "Si92": [8.19, 7.19, 6.76], "Si93": [10.2, 9.68, 10.7], "Si94": [9.71, 7.88, 4.1], "Si95": [9.41, 3.85, 3.0], "Si96": [1.88, 2.52, 4.67], "Si97": [2.24, 5.98, 0.85], "Si98": [0.07, 2.6, 7.14], "Si99": [2.92, 2.53, 7.57], "Si100": [11.06, 4.46, 5.28], "Si101": [11.49, 0.99, 10.96], "Si102": [11.18, 6.78, 10.39], "Si103": [7.14, 3.5, 1.34], "Si104": [1.76, 5.41, 3.88], "Si105": [6.72, 11.09, 7.17], "Si106": [0.36, 7.08, 5.94], "Si107": [4.88, 10.02, 9.55], "Si108": [7.88, 11.23, 9.26], "Si109": [11.73, 10.12, 4.33], "Si110": [4.36, 10.63, 1.11], "Co111": [0.66, 8.15, 1.51]}}, "gap_in_hse06_ev": 5.06, "gap_in_r2scan_ev": 4.09, "levels": [{"charges": "+2/+1", "above_valence_edge_in_hse06_ev": 0.48, "below_conduction_edge_in_hse06_ev": 4.58, "above_valence_edge_in_r2scan_ev": -0.38}, {"charges": "+1/0", "above_valence_edge_in_hse06_ev": 2.19, "below_conduction_edge_in_hse06_ev": 2.88, "above_valence_edge_in_r2scan_ev": 1.09}], "vertical_levels": [{"from_charge": "+2", "to_charge": "+1", "above_valence_edge_in_hse06_ev": 1.3, "below_conduction_edge_in_hse06_ev": 3.76}, {"from_charge": "+1", "to_charge": "+2", "above_valence_edge_in_hse06_ev": -0.37, "below_conduction_edge_in_hse06_ev": 5.44, "notes_on_hse06": ["Here it lies within the valence band."]}, {"from_charge": "+1", "to_charge": "0", "above_valence_edge_in_hse06_ev": 4.62, "below_conduction_edge_in_hse06_ev": 0.44}, {"from_charge": "0", "to_charge": "+1", "above_valence_edge_in_hse06_ev": 0.53, "below_conduction_edge_in_hse06_ev": 4.53}], "u_by_charge_in_hse06_ev": {"+1": 1.7}, "states_in_hse06": [{"charge": "+2", "unpaired_electrons": 3, "carriers": "on or beside the defect", "lowest_of_the_charges_tried_at_fermi_levels": "below 0.48 eV", "formation_energy_in_r2scan_ev": 1.47, "correction_included_in_hse06_ev": 1.78, "bonds_of_the_added_Co": "O at 1.95, O at 2.16, N at 2.19, O at 2.32 Å", "atoms_with_most_spin": [{"atom": "Co111", "spin": 2.82}], "other_minima": [{"uncorrected_energy_over_this_in_hse06_ev": 0.28, "unpaired_electrons": 3}], "unpaired_electrons_tried_in_either_method": [1, 3], "starts": {"HSE06": 2, "r²SCAN": 28}, "largest_force_ev_per_angstrom": 0.02, "relaxed_positions_of_atoms_that_moved_over_0.15_angstrom": {"N8": [8.53, 8.96, 3.23], "N18": [7.66, 11.49, 4.05], "O28": [2.96, 10.94, 1.81], "O40": [5.0, 9.09, 1.43], "O41": [5.96, 6.82, 0.68], "Co111": [6.83, 7.95, 2.31]}}, {"charge": "+1", "unpaired_electrons": 2, "carriers": "on or beside the defect", "lowest_of_the_charges_tried_at_fermi_levels": "above 0.48 eV and below 2.19 eV", "formation_energy_in_r2scan_ev": 1.09, "correction_included_in_hse06_ev": 0.52, "bonds_of_the_added_Co": "O at 2.09, N at 2.19, O at 2.25 Å", "atoms_with_most_spin": [{"atom": "Co111", "spin": 1.98}], "other_minima": [{"uncorrected_energy_over_this_in_hse06_ev": 0.58, "unpaired_electrons": 2}], "unpaired_electrons_tried_in_either_method": [0, 2, 4], "starts": {"HSE06": 3, "r²SCAN": 21}, "largest_force_ev_per_angstrom": 0.018, "relaxed_positions_of_atoms_that_moved_over_0.15_angstrom": {"N8": [8.62, 8.99, 3.34], "Co111": [7.08, 7.88, 2.24]}}, {"charge": "0", "unpaired_electrons": 1, "carriers": "on or beside the defect", "lowest_of_the_charges_tried_at_fermi_levels": "above 2.19 eV", "formation_energy_in_r2scan_ev": 2.18, "bonds_of_the_added_Co": "N at 2.06, O at 2.12, Si at 2.25 Å", "atoms_with_most_spin": [{"atom": "Co111", "spin": 1.52}, {"atom": "Si91", "spin": -0.31, "from_the_added_atom_angstrom": 2.2, "bonds": "O at 1.65, N at 1.71, N at 1.79, Co at 2.25 Å"}], "other_minima": [{"uncorrected_energy_over_this_in_hse06_ev": 0.25, "unpaired_electrons": 1}], "unpaired_electrons_tried_in_either_method": [1, 3], "starts": {"HSE06": 2, "r²SCAN": 27}, "largest_force_ev_per_angstrom": 0.034, "relaxed_positions_of_atoms_that_moved_over_0.15_angstrom": {"O31": [10.68, 11.07, 3.67], "O38": [1.58, 10.6, 8.1], "O53": [12.16, 11.01, 5.7], "Si74": [10.19, 0.74, 2.33], "Si85": [11.79, 11.19, 7.24], "Si91": [8.81, 9.8, 1.79], "Co111": [7.33, 8.17, 2.22]}}], "notes_on_the_results": {"warnings": ["HSE06 often shares a hole between two O in silica, as at five of our six sites of Al there, where spin resonance finds it on one."]}}